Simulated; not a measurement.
{"formula": "Mg6NiFeO8", "space_group": "Pmmm", "property": "electric field gradients and quadrupole couplings", "method": {"name": "r²SCAN+U (U = 2.4 eV on Ni and 2.5 eV on Fe)", "program": "our DFT code", "known_error": "In our tests on 74 crystals, none a known magnet or with a U, 83 quadrupole couplings lay typically 10% from the measured ones, but small ones can be far off, and in four salts with nearly degenerate d orbitals Fe's Mössbauer splittings were mostly 1.6 to 3 times too large."}, "notes": ["The gradients are for atoms at rest. Vzz is the tensor's principal value of largest size. A coupling is the size of eQVzz/h, for the isotope's tabulated quadrupole moment Q (Stone, IAEA, INDC(NDS)-0833, 2021). A site's number counts its element's sites in the structure's order.", "The gradient at Ni is less sure than the known error says. In our repeats of gradients over 0.3 × 10²¹ V/m² that passed our other checks, our DFT code's and VASP's sizes differed by over a quarter at 17 of 48 sites of Ni and 12 of 44 of Ir, against 4% of all others.", "The gradients are those of the magnetic state, whose order, uneven filling of the orbitals or slight distortion can give a site a gradient or an asymmetry that the structure's symmetry forbids. Where it makes a site's atoms differ, the largest is given. An NQR line leaves out the hyperfine field of that order, which would split it.", "The remaining notes are on the crystal's structure and ground state.", "In our tests on oxides, the gap in r²SCAN with a U missed measured ones by 0.5 eV on average, and was about as often too wide as too narrow.", "r²SCAN+U can choose the wrong magnetic order, or give one to a crystal that really has none.", "With a U, an order of the d orbitals can distort a crystal far more than it really does."], "caution": "The crystal's structure or ground state is in some doubt; see the notes after the results.", "structure": {"cell": {"a": 4.19, "b": 4.235, "c": 8.469}, "sites": [["Mg", "1a", 0, 0, 0], ["Mg", "1c", 0, 0, 0.5], ["Mg", "2r", 0, 0.5, 0.2456], ["Mg", "2s", 0.5, 0, 0.2488], ["Ni", "1f", 0.5, 0.5, 0], ["Fe", "1h", 0.5, 0.5, 0.5], ["O", "1b", 0.5, 0, 0], ["O", "1d", 0.5, 0, 0.5], ["O", "1e", 0, 0.5, 0], ["O", "1g", 0, 0.5, 0.5], ["O", "2q", 0, 0, 0.2504], ["O", "2t", 0.5, 0.5, 0.2443]], "relaxed_in": "r²SCAN+U (U = 2.4 eV on Ni and 2.5 eV on Fe)", "starting_structure": "a calculated one from the Alexandria database"}, "values": {"sites": {"Mg1": {"Vzz_1e21_V_per_m2": -0.31, "asymmetry": 0.17, "Vzz_axis": "along a (towards a neighbouring O)", "isotope": "25Mg", "quadrupole_coupling_size_MHz": 1.51, "highest_NQR_line_MHz": 0.451}, "Mg2": {"Vzz_1e21_V_per_m2": 0.36, "asymmetry": 0.58, "Vzz_axis": "along b (towards a neighbouring O)", "isotope": "25Mg", "quadrupole_coupling_size_MHz": 1.74, "highest_NQR_line_MHz": 0.493}, "Mg3": {"Vzz_1e21_V_per_m2": -0.29, "asymmetry": 0.68, "Vzz_axis": "along a (towards a neighbouring O)", "isotope": "25Mg", "quadrupole_coupling_size_MHz": 1.4, "highest_NQR_line_MHz": 0.391}, "Mg4": {"Vzz_1e21_V_per_m2": -0.31, "asymmetry": 0.02, "Vzz_axis": "along a (towards a neighbouring O)", "isotope": "25Mg", "quadrupole_coupling_size_MHz": 1.5, "highest_NQR_line_MHz": 0.451}, "Ni": {"Vzz_1e21_V_per_m2": -2.21, "asymmetry": 0.39, "isotope": "61Ni", "quadrupole_coupling_size_MHz": 8.64, "highest_NQR_line_MHz": 4.43}, "Fe": {"Vzz_1e21_V_per_m2": 18.9, "asymmetry": 0.16}, "O1": {"Vzz_1e21_V_per_m2": 4.81, "asymmetry": 0.04, "isotope": "17O", "quadrupole_coupling_size_MHz": 2.98, "highest_NQR_line_MHz": 0.893}, "O2": {"Vzz_1e21_V_per_m2": 2.62, "asymmetry": 0.67, "isotope": "17O", "quadrupole_coupling_size_MHz": 1.62, "highest_NQR_line_MHz": 0.453}, "O3": {"Vzz_1e21_V_per_m2": 4.77, "asymmetry": 0.09, "isotope": "17O", "quadrupole_coupling_size_MHz": 2.95, "highest_NQR_line_MHz": 0.885}, "O4": {"Vzz_1e21_V_per_m2": 2.52, "asymmetry": 0.16, "isotope": "17O", "quadrupole_coupling_size_MHz": 1.56, "highest_NQR_line_MHz": 0.465}, "O5": {"Vzz_1e21_V_per_m2": -0.26, "asymmetry": 0.0, "isotope": "17O", "quadrupole_coupling_size_MHz": 0.161, "highest_NQR_line_MHz": 0.048}, "O6": {"Vzz_1e21_V_per_m2": 3.82, "asymmetry": 0.22, "isotope": "17O", "quadrupole_coupling_size_MHz": 2.36, "highest_NQR_line_MHz": 0.702}}}, "ground_state": {"method": "r²SCAN+U", "program": "our DFT code", "energy_above_hull_meV_per_atom": 18, "magnetic_order": "antiferromagnetic"}, "notes_on_the_results": {"notes": ["The remaining notes are on the crystal's structure and ground state.", "The crystal's structure is within 0.1 Å of space group P4/mmm.", "The crystal's relaxation began in space group P4/mmm with 16 atoms in the primitive cell, and didn't keep that symmetry.", "The lowest calculated mixture of competing phases rests on the fitted energy of Ni, with which that metal's compounds are usually off by 0.1 eV for each of its atoms, and seldom by over 0.3. Alloys and other metal-rich compounds of Ni are left out in r²SCAN+U, and one of them might lower the mixture.", "The electrons with a U may settle in several states, and this is the lowest that a search found in this cell."]}, "run_times": {"this_property": ["Our DFT code, r²SCAN+U single point with electric field gradients (32 atoms, 150 k-points, spin-polarised): 51 s on 16 vCPUs (AMD EPYC)."]}}